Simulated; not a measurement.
{"material": "amorphous SiO₂/largely crystalline HfO₂ with an oxide layer of 50% Ba and 50% La, at 3.6×10¹⁴ cations/cm²", "family": "thinner and thicker dipole layers between amorphous silica and largely crystalline hafnia", "design": {"dopant": "La", "codopant": "Ba", "share": 50, "cations": 4}, "added_cations_1e14_per_cm2": {"Ba": 1.81, "La": 1.81}, "method": "Learned potentials made this structure. NEP89 quenched the two films, and PET-MAD relaxed them, and then, with every mass set to 25 u, melted the middle of the stack at 5000 K, held it at 3200 K for 4.5 ps, cooled it to 1400 K in 9 ps and then to 100 K, and relaxed it. r²SCAN at 500 eV (PAW, Γ point, dipole correction) then relaxed it for up to 12 steps, towards 0.12 eV/Å. Atoms tagged 0 stayed where the potentials put them, and those tagged 2 moved as one body. The undoped stacks' and crystalline oxides' values were calculated beforehand in the DFT code, with the same PAW files. A threshold shift is the vacuum step of a blank, which is the same stack with a layer of HfO₂, less this stack's. The blank's layer has as many cations as this one. What HSE06 adds to the blank is taken from a blank with eight. No cell was tested for whether bonds still join the silica to the hafnia.", "check_against_measurements": "At this dose the method failed its check. With La, Al and Y, mean shifts from the blank were 0.165 V off, where predicting no shift gives 0.166, though the three came out in the measured order. From the stack with no layer, which wasn't the check's zero, they were 0.05 V off. The measured values were interpolated or scaled from other doses, and the other elements and quantities are unchecked at this one. No measured shift was compared for Ba. Measured with La alone, in other stacks: −55 mV for each 10¹⁴/cm² (Suarez-Segovia et al., IEEE Electron Device Letters), and −0.35 V from a cap of unknown dose (Sato et al., VLSI Symposium 2008).", "limits": "There is no silicon channel, gate metal or fixed charge, and the layer was put at the interface by hand. The potentials have no explicit long-range electrostatics. PET-MAD's energies favour large dipoles more than r²SCAN's do, so it probably exaggerates differences between layers. The slab's free faces can set its gap. The melt's height is fixed by an assumed volume for each oxide, which the added thickness mostly repeats.", "note": "This is one small glass. Its step scatters from glass to glass by 0.6 to 1.2 V, depending on the layer, so only the mean of many is a prediction. A state's shares are as the DFT code divides it among the atoms, and another division would give other shares.", "zero_of_the_shifts": "The blank only adds HfO₂ to HfO₂, which should shift nothing, yet its vacuum step lies 0.21 ± 0.05 V from that of the stack with no layer, for an unknown cause. So the zero of these shifts is unsure by about that much, and those from the blank were mostly more negative than the measured ones.", "threshold_shift_of_all_cells_V": {"mean": -0.642, "standard_error": 0.069, "cells": 128, "mean_from_the_stack_with_no_layer": -0.429}, "r2SCAN": {"vacuum_step_hafnia_less_silica_eV": -0.228, "slab_gap_eV": 4.117, "highest_filled_state_shares": {"O": 0.94, "Si": 0.0, "Hf": 0.04, "La": 0.02, "Ba": 0.0}, "lowest_empty_state_shares": {"O": 0.67, "Si": 0.29, "Hf": 0.0, "La": 0.0, "Ba": 0.03}, "threshold_shift_V": -0.457, "largest_force_left_eV_per_angstrom": 0.089, "dopants": {"Ba": {"effective_coordination_number": 5.03, "oxygen_bond_angstrom": 2.66, "share_of_its_oxygens_on_Si": 0.67, "share_of_its_oxygens_on_Hf": 0.58}, "La": {"effective_coordination_number": 5.22, "oxygen_bond_angstrom": 2.435, "share_of_its_oxygens_on_Si": 0.64, "share_of_its_oxygens_on_Hf": 0.55}}, "Si_O_Si_bridges": 43, "oxygens_on_one_Si": 10, "O_O_bonds": 0}, "structure_from_the_learned_potentials": {"cell_angstrom": [10.5, 10.5, 28.0], "elements": "O O O Si O Si Si Si O O O O O O Si O Si Si O O O O O O Si O Si O O Si Si Si O Si O O O Si Si O O O O O O O O Si O O O Si O Si O O O O O O Si O Si O Si O Si O Si O Si O O O O O O O Hf O O O O O O Hf Hf Hf O Hf O Hf O O Hf O O O O O O O O O O Hf O O Hf O O O O Hf O Hf Hf O O O O Hf O Hf O O Hf O O O Hf Hf O O Hf Hf Hf Hf O Hf Hf O O Hf O La O Ba O La O O Ba", "tags": "101000111111111001111000110001010101111100111011101011100000001001110000112112112122122211111222121211211222112211112222212112211111212222212221111111111", "positions_angstrom": [[6.033, 9.172, 12.709], [4.009, 0.845, 5.784], [8.502, 7.474, 12.405], [4.506, 9.771, 5.898], [3.148, 3.468, 6.251], [2.521, 4.906, 6.847], [2.593, 6.014, 9.491], [8.452, 3.0, 9.076], [0.988, 0.366, 14.568], [8.49, 5.103, 11.296], [8.361, 3.147, 13.069], [6.248, 1.044, 11.552], [1.722, 4.994, 10.367], [7.302, 5.473, 13.621], [5.912, 1.902, 14.581], [4.399, 2.02, 8.144], [7.486, 9.611, 6.09], [5.289, 3.09, 9.173], [0.258, 8.139, 15.057], [3.585, 0.824, 12.178], [8.215, 9.786, 11.28], [7.993, 0.663, 5.949], [10.472, 0.589, 6.333], [8.596, 8.468, 5.676], [6.614, 9.992, 11.413], [6.309, 6.428, 11.229], [9.773, 7.464, 6.232], [3.448, 8.718, 5.187], [9.188, 4.302, 8.361], [0.893, 9.324, 14.104], [3.411, 1.947, 6.846], [7.848, 4.082, 14.319], [0.634, 7.739, 5.342], [9.196, 3.73, 11.802], [2.069, 1.305, 7.504], [10.436, 9.322, 12.737], [1.798, 6.115, 12.777], [9.331, 8.707, 11.753], [1.663, 4.7, 12.021], [6.854, 2.746, 9.023], [2.666, 6.396, 6.139], [0.243, 10.16, 8.729], [10.14, 8.22, 10.431], [5.536, 4.745, 9.188], [0.185, 4.017, 12.265], [9.349, 5.873, 6.159], [5.843, 9.617, 9.972], [7.618, 6.145, 12.161], [1.793, 7.484, 9.224], [8.902, 1.745, 8.227], [4.643, 2.806, 10.615], [9.834, 4.478, 6.872], [3.889, 6.462, 10.374], [4.814, 1.78, 11.86], [9.061, 2.749, 10.544], [1.863, 9.152, 7.028], [10.144, 7.732, 7.808], [6.03, 9.548, 5.317], [9.42, 3.087, 6.067], [0.948, 4.583, 7.021], [9.185, 1.55, 6.627], [3.348, 5.159, 8.205], [5.432, 6.198, 9.877], [7.209, 9.273, 7.653], [2.166, 7.961, 5.913], [2.657, 3.611, 12.611], [0.38, 8.444, 9.033], [5.17, 2.549, 13.273], [1.078, 0.036, 7.389], [4.611, 9.432, 7.496], [5.838, 8.989, 8.451], [5.655, 7.423, 8.839], [0.336, 4.495, 19.112], [3.133, 6.624, 17.45], [1.574, 4.417, 22.76], [9.078, 4.198, 15.329], [8.268, 8.235, 18.458], [4.013, 0.908, 22.81], [1.448, 9.816, 18.656], [2.843, 4.307, 18.626], [1.61, 2.67, 20.804], [8.421, 6.211, 17.089], [1.573, 0.917, 22.757], [6.826, 7.912, 22.761], [3.194, 9.43, 17.492], [5.451, 4.411, 21.287], [0.203, 4.414, 21.285], [8.119, 6.16, 22.385], [2.844, 0.926, 18.976], [6.833, 2.633, 18.738], [8.061, 8.736, 15.515], [1.638, 6.063, 18.688], [2.799, 2.181, 16.868], [4.016, 4.41, 22.811], [5.451, 0.909, 21.288], [9.264, 0.913, 22.813], [0.824, 7.883, 19.169], [1.612, 9.662, 20.803], [7.953, 1.023, 18.176], [9.267, 4.412, 22.81], [0.245, 2.856, 17.067], [5.356, 2.696, 17.39], [9.582, 2.665, 20.995], [6.709, 3.232, 15.135], [0.015, 9.582, 17.284], [8.117, 9.66, 22.386], [9.587, 9.665, 20.997], [4.334, 2.66, 20.997], [7.086, 9.785, 18.688], [3.408, 4.538, 15.513], [6.861, 6.162, 20.801], [9.585, 6.162, 20.991], [5.705, 7.918, 19.067], [7.044, 6.12, 18.583], [5.864, 9.759, 17.012], [9.696, 4.555, 17.221], [8.116, 2.662, 22.388], [4.336, 9.659, 20.995], [6.862, 9.656, 20.804], [6.826, 4.414, 22.757], [1.575, 7.911, 22.754], [4.289, 4.466, 17.248], [1.612, 6.159, 20.798], [4.628, 7.968, 17.258], [4.68, 1.137, 15.346], [4.336, 6.16, 20.994], [0.2, 0.916, 21.287], [8.12, 4.149, 18.436], [5.58, 0.842, 19.185], [5.72, 4.492, 19.198], [4.223, 0.864, 17.503], [1.607, 2.565, 18.55], [9.267, 7.91, 22.807], [0.365, 0.968, 19.198], [0.203, 7.911, 21.282], [5.454, 7.909, 21.288], [2.867, 6.159, 22.383], [2.866, 2.661, 22.386], [4.016, 7.909, 22.811], [9.503, 7.94, 16.713], [2.867, 9.658, 22.385], [6.859, 2.66, 20.805], [6.823, 0.911, 22.757], [6.339, 9.294, 14.805], [7.002, 0.713, 14.483], [2.675, 2.205, 14.367], [5.652, 6.056, 17.154], [9.356, 1.056, 15.85], [2.368, 8.728, 13.833], [2.279, 6.592, 14.935], [0.497, 6.157, 16.954], [4.848, 8.025, 15.281], [3.3, 8.872, 11.621]]}, "structure_after_r2SCAN": {"cell_angstrom": [10.5, 10.5, 28.0], "elements": "O O O Si O Si Si Si O O O O O O Si O Si Si O O O O O O Si O Si O O Si Si Si O Si O O O Si Si O O O O O O O O Si O O O Si O Si O O O O O O Si O Si O Si O Si O Si O Si O O O O O O O Hf O O O O O O Hf Hf Hf O Hf O Hf O O Hf O O O O O O O O O O Hf O O Hf O O O O Hf O Hf Hf O O O O Hf O Hf O O Hf O O O Hf Hf O O Hf Hf Hf Hf O Hf Hf O O Hf O La O Ba O La O O Ba", "tags": "101000111111111001111000110001010101111100111011101011100000001001110000112112112122122211111222121211211222112211112222212112211111212222212221111111111", "positions_angstrom": [[5.996, 9.393, 12.629], [4.009, 0.845, 5.784], [8.4, 7.698, 12.342], [4.506, 9.771, 5.898], [3.148, 3.468, 6.251], [2.521, 4.906, 6.847], [2.556, 6.057, 9.462], [8.42, 3.011, 9.062], [0.75, 0.736, 14.4], [8.475, 5.303, 11.289], [8.239, 3.388, 13.076], [6.171, 1.221, 11.424], [1.591, 5.087, 10.283], [7.14, 5.738, 13.548], [5.736, 2.262, 14.499], [4.399, 2.02, 8.144], [7.486, 9.611, 6.09], [5.27, 3.135, 9.127], [0.021, 8.566, 14.98], [3.557, 0.98, 12.191], [8.132, 9.942, 11.071], [7.993, 0.663, 5.949], [10.472, 0.589, 6.333], [8.596, 8.468, 5.676], [6.551, 10.171, 11.307], [6.236, 6.547, 11.196], [9.773, 7.464, 6.232], [3.448, 8.718, 5.187], [9.188, 4.302, 8.361], [0.675, 9.686, 13.974], [3.411, 1.947, 6.846], [7.69, 4.385, 14.266], [0.634, 7.739, 5.342], [9.104, 3.896, 11.797], [2.069, 1.305, 7.504], [10.255, 9.637, 12.6], [1.596, 6.34, 12.642], [9.233, 8.894, 11.634], [1.541, 4.891, 11.946], [6.825, 2.761, 8.938], [2.666, 6.396, 6.139], [0.243, 10.16, 8.729], [10.083, 8.258, 10.406], [5.562, 4.787, 9.148], [0.116, 4.108, 12.255], [9.349, 5.873, 6.159], [5.759, 9.693, 9.922], [7.557, 6.35, 12.105], [1.794, 7.538, 9.196], [8.902, 1.745, 8.227], [4.526, 2.93, 10.526], [9.834, 4.478, 6.872], [3.845, 6.462, 10.36], [4.747, 1.955, 11.799], [8.936, 2.87, 10.572], [1.863, 9.152, 7.028], [10.144, 7.732, 7.808], [6.03, 9.548, 5.317], [9.42, 3.087, 6.067], [0.948, 4.583, 7.021], [9.185, 1.55, 6.627], [3.348, 5.159, 8.205], [5.389, 6.215, 9.865], [7.209, 9.273, 7.653], [2.166, 7.961, 5.913], [2.624, 3.881, 12.507], [0.368, 8.46, 9.036], [5.127, 2.852, 13.115], [1.078, 0.036, 7.389], [4.611, 9.432, 7.496], [5.838, 8.989, 8.451], [5.655, 7.423, 8.839], [0.057, 5.024, 19.0], [2.91, 7.092, 17.347], [1.283, 4.945, 22.625], [8.902, 4.62, 15.258], [8.001, 8.742, 18.374], [3.722, 1.436, 22.675], [1.195, 10.329, 18.534], [2.556, 4.777, 18.468], [1.318, 3.198, 20.668], [8.215, 6.707, 17.038], [1.282, 1.445, 22.622], [6.535, 8.439, 22.626], [2.937, 9.917, 17.392], [5.16, 4.939, 21.152], [-0.088, 4.942, 21.15], [7.828, 6.688, 22.25], [2.603, 1.437, 18.901], [6.524, 3.137, 18.6], [7.878, 9.137, 15.477], [1.387, 6.552, 18.568], [2.425, 2.49, 16.696], [3.725, 4.938, 22.676], [5.16, 1.437, 21.153], [8.973, 1.441, 22.678], [0.52, 8.383, 18.991], [1.32, 10.19, 20.668], [7.649, 1.542, 18.012], [8.976, 4.94, 22.675], [-0.044, 3.327, 16.989], [5.01, 3.215, 17.29], [9.291, 3.193, 20.86], [6.55, 3.557, 15.095], [-0.219, 10.124, 17.149], [7.826, 10.188, 22.251], [9.296, 10.193, 20.862], [4.043, 3.188, 20.862], [6.815, 10.294, 18.562], [3.172, 4.987, 15.445], [6.57, 6.69, 20.666], [9.294, 6.69, 20.856], [5.424, 8.443, 18.941], [6.795, 6.659, 18.477], [5.624, 10.218, 16.871], [9.431, 5.027, 17.165], [7.825, 3.19, 22.252], [4.045, 10.187, 20.86], [6.571, 10.184, 20.669], [6.534, 4.942, 22.622], [1.284, 8.438, 22.619], [4.065, 5.049, 17.17], [1.321, 6.686, 20.663], [4.376, 8.476, 17.118], [4.469, 1.592, 15.261], [4.045, 6.688, 20.859], [-0.091, 1.443, 21.152], [7.825, 4.637, 18.329], [5.309, 1.346, 19.052], [5.427, 5.036, 19.057], [3.944, 1.342, 17.388], [1.344, 3.039, 18.418], [8.976, 8.438, 22.672], [0.095, 1.47, 19.068], [-0.088, 8.439, 21.147], [5.163, 8.437, 21.152], [2.576, 6.687, 22.248], [2.575, 3.189, 22.251], [3.725, 8.437, 22.676], [9.341, 8.406, 16.684], [2.576, 10.186, 22.25], [6.568, 3.188, 20.67], [6.532, 1.438, 22.622], [6.189, 9.647, 14.721], [6.796, 1.051, 14.393], [2.456, 2.461, 14.232], [5.449, 6.605, 17.013], [9.148, 1.52, 15.745], [2.129, 9.044, 13.715], [1.978, 6.915, 14.837], [0.276, 6.603, 16.829], [4.615, 8.477, 15.142], [3.37, 8.963, 11.668]]}, "run_times": ["melt and quench of 2 cells with the learned potential PET-MAD, 64 runs (153 atoms): 1,863 to 4,908 s each on 4 vCPUs (AMD EPYC, Intel Xeon).", "r²SCAN relaxation, 128 runs (153 atoms): 119 to 816 s each on 16 vCPUs (AMD EPYC, Intel Xeon).", "HSE06 single point, 4 runs (153 atoms): 329 to 444 s each on 16 vCPUs (AMD EPYC)."]}